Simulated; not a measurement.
{"material": "monolayer arsenene on HfSiS", "family": "contacts to monolayer semiconductors", "design": {"channel": "arsenene", "contact": "HfSiS", "face": null}, "system": "monolayer arsenene on HfSiS", "channel": "arsenene", "contact": "HfSiS", "contact_structure": "ZrSiS type", "contact_face": "(001)", "method": "One unstrained sheet on a slab of the contact, relaxed in r²SCAN+rVV10 by our DFT code, with 0.1 eV of Gaussian smearing, from a structure that the learned potential PET-MAD had chosen and relaxed. The free sheet's HSE06 band edges, with spin–orbit shifts from r²SCAN in VASP, are placed by the electrostatic potential at the sheet's innermost atoms. The values are the cells' weighted mean.", "check_against_measurements": {"summary": "Against published spectra of 18 monolayers on clean conductors (such as those of Bruix et al.), hole barriers were 0.20 eV off (root mean square, and 0.64 at worst), and the change from one channel to another 0.13 eV off, while three monolayer transistors' electron barriers (Xing et al. and Liu et al.) were 0.16 to 0.63 eV under the calculated ones. The change from one contact to another is much less sure: in those spectra it was 0.23 eV off, no better than predicting no change (0.20), and in devices, mostly of thicker flakes that were calculated as one sheet, it was 0.34 eV off against 0.42, a gain that rests on one laboratory's series, with only 5 of 14 large calculated changes measured at half their size or more. One more measured contact gave no result, as its relaxation didn't settle. A later comparison, with one spectrum each of MoSSe, WSSe, PtTe₂, phosphorene, arsenene and PbI₂ (such as that of Sakano et al.), was worse: their hole barriers were 0.38 eV off (0.73 for phosphorene), and a change of channel 0.41 eV, against 0.73 for predicting none. Beyond those, only the dichalcogenides of Mo and W, PtSe₂, InSe and GaSe were compared. The other properties, the metallic compounds and most of the other contacts weren't.", "properties": {"electron barrier": {"bar": "missed, with an error of 0.23 eV in a change of contact in spectra, against 0.20 for predicting no change, though it met the bar in devices and, over all the spectra, for a change of channel", "least_change_taken_as_resolved": "0.45 eV"}, "hole barrier": {"bar": "missed, with an error of 0.23 eV in a change of contact in spectra, against 0.20 for predicting no change, though it met the bar in devices and, over all the spectra, for a change of channel", "least_change_taken_as_resolved": "0.45 eV"}}, "failed": {"a barrier's change between two contacts, against spectra": "an error in a change of 0.23 eV, against a bar of 0.40 and 0.20 for predicting no change, though it beat that against devices"}}, "limits": "This is an ideal, clean and static contact to an undoped sheet, unlike a metal that is evaporated straight onto one. The free sheet's edges are moved rigidly, which leaves out the contact's screening of the gap and the mixing of their states. Barriers read from transistors can be far lower. Only pure Fe, Co and Ni have spin, and no charge density wave is looked for, though a contact's free top layer can relax into one. The sheet can shift one thin slab's work function by up to about 0.3 eV.", "definitions": "The electron barrier is the sheet's conduction edge less the Fermi level, and the hole barrier the Fermi level less its valence edge. The spacing is between the two facing planes of atoms. The work of separation parts the two without letting either relax.", "free_sheet": {"structure": "buckled honeycomb", "lattice_A": [3.559, 3.559], "ionisation_energy_eV": 5.683, "electron_affinity_eV": 3.578}, "values": {"electron_barrier_eV": 1.193, "hole_barrier_eV": 0.911, "work_function_of_slab_underside_eV": 4.734, "vacuum_level_change_on_adding_sheet_eV": 0.055, "rigid_work_of_separation_J_per_m2": 0.257, "spacing_between_outer_planes_A": 3.374}, "cells": [{"contact_thickness": "2 layers", "contact_strains": [0.033, -0.0354], "area_A2": 98.75, "weight": 1, "values": {"electron_barrier_eV": 1.193, "hole_barrier_eV": 0.911, "work_function_of_slab_underside_eV": 4.734, "vacuum_level_change_on_adding_sheet_eV": 0.055, "rigid_work_of_separation_J_per_m2": 0.257, "spacing_between_outer_planes_A": 3.374}, "largest_force_eV_per_A": 0.008, "structure_from_learned_potential": {"cell_A": [[3.559, 0.0, 0.0], [-1.78, 27.743, 0.0], [0.0, 0.0, 33.606]], "symbols": ["As", "As", "As", "As", "As", "As", "As", "As", "As", "As", "As", "As", "As", "As", "As", "As", "As", "As", "S", "S", "S", "S", "S", "S", "S", "S", "Hf", "Hf", "Hf", "Hf", "Hf", "Hf", "Hf", "Hf", "Si", "Si", "Si", "Si", "Si", "Si", "Si", "Si", "Si", "Si", "Si", "Si", "Si", "Si", "Si", "Si", "Hf", "Hf", "Hf", "Hf", "Hf", "Hf", "Hf", "Hf", "S", "S", "S", "S", "S", "S", "S", "S", "S", "S", "S", "S", "S", "S", "S", "S", "Hf", "Hf", "Hf", "Hf", "Hf", "Hf", "Hf", "Hf", "Si", "Si", "Si", "Si", "Si", "Si", "Si", "Si", "Si", "Si", "Si", "Si", "Si", "Si", "Si", "Si", "Hf", "Hf", "Hf", "Hf", "Hf", "Hf", "Hf", "Hf", "S", "S", "S", "S", "S", "S", "S", "S"], "positions_A": [[1.228, 25.498, 24.575], [3.011, 26.395, 26.045], [3.048, 28.583, 24.887], [4.824, 29.453, 26.372], [1.256, 31.606, 25.171], [3.038, 32.548, 26.606], [3.05, 34.602, 25.245], [4.831, 35.658, 26.592], [1.282, 37.591, 25.056], [3.06, 38.757, 26.311], [3.052, 40.627, 24.686], [4.836, 41.79, 25.953], [1.312, 43.744, 24.432], [3.082, 44.886, 25.725], [3.017, 46.9, 24.267], [4.804, 47.972, 25.616], [1.319, 50.101, 24.33], [3.085, 51.06, 25.762], [-1.551, 24.273, 21.233], [-1.336, 20.809, 21.221], [-1.122, 17.344, 21.225], [-0.894, 13.876, 21.245], [-0.676, 10.407, 21.238], [-0.446, 6.935, 21.253], [-0.217, 3.464, 21.244], [0.004, -0.004, 21.252], [0.335, 22.546, 20.246], [0.554, 19.073, 20.247], [0.775, 15.603, 20.246], [0.997, 12.138, 20.252], [1.222, 8.667, 20.247], [1.448, 5.202, 20.248], [1.672, 1.734, 20.253], [0.116, 26.012, 20.25], [-1.447, 22.543, 18.13], [-1.226, 19.074, 18.13], [-1.004, 15.604, 18.131], [-0.783, 12.137, 18.134], [-0.558, 8.668, 18.133], [-0.335, 5.202, 18.134], [-0.111, 1.735, 18.135], [-1.668, 26.011, 18.133], [0.221, 24.278, 18.123], [0.442, 20.809, 18.123], [0.664, 17.339, 18.122], [0.886, 13.87, 18.124], [1.109, 10.402, 18.125], [1.333, 6.935, 18.125], [1.556, 3.468, 18.125], [1.779, 0.002, 18.126], [-1.557, 24.275, 15.997], [-1.335, 20.807, 15.997], [-1.112, 17.339, 15.997], [-0.89, 13.872, 15.997], [-0.667, 10.404, 15.997], [-0.445, 6.936, 15.997], [-0.222, 3.468, 15.997], [0.0, 0.0, 15.997], [0.334, 22.541, 15.092], [0.556, 19.073, 15.092], [0.779, 15.605, 15.092], [1.001, 12.138, 15.092], [1.224, 8.67, 15.092], [1.446, 5.202, 15.092], [1.668, 1.734, 15.092], [0.111, 26.009, 15.092], [-1.557, 24.275, 13.155], [-1.335, 20.807, 13.155], [-1.112, 17.339, 13.155], [-0.89, 13.872, 13.155], [-0.667, 10.404, 13.155], [-0.445, 6.936, 13.155], [-0.222, 3.468, 13.155], [0.0, 0.0, 13.155], [0.334, 22.541, 12.251], [0.556, 19.073, 12.251], [0.779, 15.605, 12.251], [1.001, 12.138, 12.251], [1.224, 8.67, 12.251], [1.446, 5.202, 12.251], [1.668, 1.734, 12.251], [0.111, 26.009, 12.251], [-1.446, 22.541, 10.115], [-1.224, 19.073, 10.115], [-1.001, 15.605, 10.115], [-0.779, 12.138, 10.115], [-0.556, 8.67, 10.115], [-0.334, 5.202, 10.115], [-0.111, 1.734, 10.115], [-1.668, 26.009, 10.115], [0.222, 24.275, 10.115], [0.445, 20.807, 10.115], [0.667, 17.339, 10.115], [0.89, 13.872, 10.115], [1.112, 10.404, 10.115], [1.335, 6.936, 10.115], [1.557, 3.468, 10.115], [1.78, 0.0, 10.115], [-1.557, 24.275, 7.992], [-1.335, 20.807, 7.992], [-1.112, 17.339, 7.992], [-0.89, 13.872, 7.992], [-0.667, 10.404, 7.992], [-0.445, 6.936, 7.992], [-0.222, 3.468, 7.992], [0.0, 0.0, 7.992], [0.334, 22.541, 7.0], [0.556, 19.073, 7.0], [0.779, 15.605, 7.0], [1.001, 12.138, 7.0], [1.224, 8.67, 7.0], [1.446, 5.202, 7.0], [1.668, 1.734, 7.0], [0.111, 26.009, 7.0]]}, "structure_after_dft": {"cell_A": [[3.559, 0.0, 0.0], [-1.78, 27.743, 0.0], [0.0, 0.0, 33.606]], "symbols": ["As", "As", "As", "As", "As", "As", "As", "As", "As", "As", "As", "As", "As", "As", "As", "As", "As", "As", "S", "S", "S", "S", "S", "S", "S", "S", "Hf", "Hf", "Hf", "Hf", "Hf", "Hf", "Hf", "Hf", "Si", "Si", "Si", "Si", "Si", "Si", "Si", "Si", "Si", "Si", "Si", "Si", "Si", "Si", "Si", "Si", "Hf", "Hf", "Hf", "Hf", "Hf", "Hf", "Hf", "Hf", "S", "S", "S", "S", "S", "S", "S", "S", "S", "S", "S", "S", "S", "S", "S", "S", "Hf", "Hf", "Hf", "Hf", "Hf", "Hf", "Hf", "Hf", "Si", "Si", "Si", "Si", "Si", "Si", "Si", "Si", "Si", "Si", "Si", "Si", "Si", "Si", "Si", "Si", "Hf", "Hf", "Hf", "Hf", "Hf", "Hf", "Hf", "Hf", "S", "S", "S", "S", "S", "S", "S", "S"], "positions_A": [[1.243, 25.462, 24.504], [3.023, 26.372, 25.959], [3.072, 28.536, 24.76], [4.852, 29.436, 26.219], [1.267, 31.576, 24.993], [3.046, 32.543, 26.408], [3.056, 34.594, 25.035], [4.836, 35.636, 26.396], [1.278, 37.617, 24.926], [3.057, 38.743, 26.218], [3.04, 40.667, 24.664], [4.822, 41.802, 25.951], [1.303, 43.748, 24.422], [3.078, 44.9, 25.697], [3.002, 46.882, 24.199], [4.788, 47.963, 25.534], [1.334, 50.09, 24.255], [3.11, 51.032, 25.693], [-1.548, 24.268, 21.256], [-1.333, 20.805, 21.242], [-1.121, 17.341, 21.248], [-0.887, 13.876, 21.271], [-0.676, 10.411, 21.27], [-0.447, 6.937, 21.291], [-0.215, 3.461, 21.275], [-0.002, -0.008, 21.277], [0.338, 22.542, 20.262], [0.551, 19.073, 20.263], [0.778, 15.604, 20.261], [0.999, 12.14, 20.27], [1.221, 8.669, 20.272], [1.447, 5.202, 20.273], [1.67, 1.731, 20.272], [0.111, 26.009, 20.264], [-1.445, 22.541, 18.145], [-1.225, 19.073, 18.145], [-1.002, 15.605, 18.146], [-0.78, 12.138, 18.15], [-0.557, 8.669, 18.152], [-0.333, 5.202, 18.153], [-0.111, 1.733, 18.151], [-1.668, 26.009, 18.148], [0.223, 24.275, 18.134], [0.445, 20.807, 18.132], [0.666, 17.34, 18.133], [0.89, 13.87, 18.135], [1.111, 10.404, 18.139], [1.334, 6.936, 18.141], [1.558, 3.467, 18.14], [1.78, 0.0, 18.137], [-1.557, 24.275, 15.992], [-1.335, 20.807, 15.992], [-1.112, 17.339, 15.992], [-0.89, 13.872, 15.992], [-0.667, 10.404, 15.992], [-0.445, 6.936, 15.992], [-0.222, 3.468, 15.992], [0.0, 0.0, 15.992], [0.334, 22.541, 15.098], [0.556, 19.073, 15.098], [0.779, 15.605, 15.098], [1.001, 12.138, 15.098], [1.224, 8.67, 15.098], [1.446, 5.202, 15.098], [1.668, 1.734, 15.098], [0.111, 26.009, 15.098], [-1.557, 24.275, 13.179], [-1.335, 20.807, 13.179], [-1.112, 17.339, 13.179], [-0.89, 13.872, 13.179], [-0.667, 10.404, 13.179], [-0.445, 6.936, 13.179], [-0.222, 3.468, 13.179], [0.0, 0.0, 13.179], [0.334, 22.541, 12.285], [0.556, 19.073, 12.285], [0.779, 15.605, 12.285], [1.001, 12.138, 12.285], [1.224, 8.67, 12.285], [1.446, 5.202, 12.285], [1.668, 1.734, 12.285], [0.111, 26.009, 12.285], [-1.446, 22.541, 10.134], [-1.224, 19.073, 10.134], [-1.001, 15.605, 10.134], [-0.779, 12.138, 10.134], [-0.556, 8.67, 10.134], [-0.334, 5.202, 10.134], [-0.111, 1.734, 10.134], [-1.668, 26.009, 10.134], [0.222, 24.275, 10.134], [0.445, 20.807, 10.134], [0.667, 17.339, 10.134], [0.89, 13.872, 10.134], [1.112, 10.404, 10.134], [1.335, 6.936, 10.134], [1.557, 3.468, 10.134], [1.78, 0.0, 10.134], [-1.557, 24.275, 8.01], [-1.335, 20.807, 8.01], [-1.112, 17.339, 8.01], [-0.89, 13.872, 8.01], [-0.667, 10.404, 8.01], [-0.445, 6.936, 8.01], [-0.222, 3.468, 8.01], [0.0, 0.0, 8.01], [0.334, 22.541, 7.002], [0.556, 19.073, 7.002], [0.779, 15.605, 7.002], [1.001, 12.138, 7.002], [1.224, 8.67, 7.002], [1.446, 5.202, 7.002], [1.668, 1.734, 7.002], [0.111, 26.009, 7.002]]}}], "notes_on_the_results": {"notes": ["the atoms of the sheet's lowest plane lie from 2.93 to 3.77 Å over the contact's top plane, and the barriers are means over places that differ by up to 0.10 eV"]}, "run_times": ["starting structure from the learned potential PET-MAD (114 atoms): 65 s on 16 vCPUs (AMD EPYC).", "r²SCAN+rVV10 relaxation in our DFT code (114 atoms): 720 s on 60 vCPUs (AMD EPYC).", "r²SCAN+rVV10 single point in our DFT code (114 atoms): 221 s on 60 vCPUs (AMD EPYC).", "r²SCAN+rVV10 single points on the whole and its two parts in our DFT code (114 atoms): 366 s on 60 vCPUs (AMD EPYC)."]}